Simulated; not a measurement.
{"series": "Joins of Cu(111) and Mo(110)", "what_changes": "the share of the two first planes' atoms that have changed places", "about": "These values are gathered from the members' own records, and the series may have further members that aren't given here. A pair of members is compared in the methods that have both. The methods disagree on it if two put it in opposite orders, each by more than any stated margin, and it's otherwise too close to tell if one is within that margin. Signs are counted likewise. A percentage is null where the mean size is within the margin. Agreement between methods doesn't show that they're right.", "quantities": [{"quantity": "the specific resistance at 300 K, in fΩ m²", "methods_and_checks": ["Landauer transmission at zero bias between perfect leads, by plane-wave DFT, with every method on one structure. The value is 1/G − (1/G₁ + 1/G₂)/2, where G₁ and G₂ are the ballistic conductances of the two leads alone. This method missed its lab check. On sharp joins of 27 pairs of elemental metals, the main method differed from the resistances measured in cold, mostly sputtered multilayers by a factor of 1.8 on average, with 16 too high, and several off by over threefold. A magnet counted by a quarter of the sum of its two spins' resistances. Without the 4 pairs that mix most in those samples the mean factor was 1.6. Where two pairs' measurements differ by over 75%, it ordered them rightly 83% of the time. Through a layer of h-BN it was many orders of magnitude under the one measurement, whose transferred sheet may not have been in clean contact. We found no usable measurement for a conducting liner, a residue or a compound's join."], "members": [{"member": "none", "note": "10:8 cells of Cu:Mo, with their closest rows 6° apart and strains of up to 0.9%.", "r²SCAN": 1.46, "PBEsol": 1.39, "LAK": 1.53}, {"member": "about 25%", "note": "10:8 cells of Cu:Mo, with their closest rows 6° apart and strains of up to 0.9%. Other samples, in r²SCAN: 1.23 (0.05 J/m² higher) and 1.12 (0.09 J/m² higher).", "r²SCAN": 1.05, "PBEsol": 1.01, "LAK": 1.09}, {"member": "about 50%", "note": "10:8 cells of Cu:Mo, with their closest rows 6° apart and strains of up to 0.9%. Other samples, in r²SCAN: 1.42 (0.02 J/m² higher) and 1.44 (0.09 J/m² higher).", "r²SCAN": 1.17, "PBEsol": 1.12, "LAK": 1.24}], "agreement": {"margin": 0.02, "all methods": {"on_each_member's_sign": {"agree": 3, "disagree": 0}, "on_each_pair's_order": {"agree": 3, "disagree": 0}}, "PBEsol against r²SCAN": {"on_each_member's_sign": {"agree": 3, "disagree": 0}, "on_each_pair's_order": {"agree": 3, "disagree": 0}, "mean_difference": -0.0533, "mean_absolute_difference_as_percent_of_the_mean_size": 4.3, "mean_absolute_difference_in_changes_between_members_as_percent_of_their_mean_size": 7.3}, "LAK against r²SCAN": {"on_each_member's_sign": {"agree": 3, "disagree": 0}, "on_each_pair's_order": {"agree": 3, "disagree": 0}, "mean_difference": 0.06, "mean_absolute_difference_as_percent_of_the_mean_size": 4.9, "mean_absolute_difference_in_changes_between_members_as_percent_of_their_mean_size": 7.3}}}, {"quantity": "the work of adhesion (the least, where several interfaces were parted), in J/m²", "methods_and_checks": ["Plane-wave DFT, at 0 K, with the other methods as single points. Works of adhesion missed our lab check, on 12 similar pairs, nearly all with Cu. Clean cells at 0 K differed from the measurements, most of which were made hot, by 99% of their size on average (10 too high)."], "members": [{"member": "none", "note": "10:8 cells of Cu:Mo, with their closest rows 6° apart and strains of up to 0.9%.", "r²SCAN": 3.58, "PBEsol": 3.82, "RPBE": 2.85}, {"member": "about 25%", "note": "10:8 cells of Cu:Mo, with their closest rows 6° apart and strains of up to 0.9%.", "r²SCAN": 3.02, "PBEsol": 3.25, "RPBE": 2.35}, {"member": "about 50%", "note": "10:8 cells of Cu:Mo, with their closest rows 6° apart and strains of up to 0.9%.", "r²SCAN": 2.27, "PBEsol": 2.53, "RPBE": 1.7}], "agreement": {"margin": 0.05, "all methods": {"on_each_member's_sign": {"agree": 3, "disagree": 0}, "on_each_pair's_order": {"agree": 3, "disagree": 0}}, "PBEsol against r²SCAN": {"on_each_member's_sign": {"agree": 3, "disagree": 0}, "on_each_pair's_order": {"agree": 3, "disagree": 0}, "mean_difference": 0.243, "mean_absolute_difference_as_percent_of_the_mean_size": 8.2, "mean_absolute_difference_in_changes_between_members_as_percent_of_their_mean_size": 2.3}, "RPBE against r²SCAN": {"on_each_member's_sign": {"agree": 3, "disagree": 0}, "on_each_pair's_order": {"agree": 3, "disagree": 0}, "mean_difference": -0.657, "mean_absolute_difference_as_percent_of_the_mean_size": 22.2, "mean_absolute_difference_in_changes_between_members_as_percent_of_their_mean_size": 12.2}}}]}